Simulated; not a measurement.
{"material": "amorphous SiO₂/largely crystalline HfO₂ with an oxide layer of 50% Al and 50% Ge", "family": "dipole layers between amorphous silica and largely crystalline hafnia", "design": {"dopant": "Ge", "codopant": "Al", "share": 50}, "added_cations_1e14_per_cm2": {"Al": 3.63, "Ge": 3.63}, "method": "Learned potentials made this structure. NEP89 quenched the two films, and PET-MAD relaxed them, and then, with every mass set to 25 u, melted the middle of the stack at 5000 K, held it at 3200 K for 4.5 ps, cooled it to 1400 K in 9 ps and then to 100 K, and relaxed it. r²SCAN at 500 eV (PAW, Γ point, dipole correction) then relaxed it for up to 12 steps, towards 0.12 eV/Å. Atoms tagged 0 stayed where the potentials put them, and those tagged 2 moved as one body. The undoped stacks' and crystalline oxides' values were calculated beforehand in the DFT code, with the same PAW files. A threshold shift is the vacuum step of a blank, which is the same stack with a layer of HfO₂, less this stack's.", "check_against_measurements": "This method missed its check: for six elements, differences between mean shifts were 0.32 V off, where 0.25 was allowed and predicting no change gives 0.44. That supports a large change's direction, and not its size. The other quantities are unchecked. Measured with Al alone, in other stacks: +40 mV for each 10¹⁴/cm² (Suarez-Segovia et al., IEEE Electron Device Letters), and +0.12 V for 0.56 nm of its oxide (Zheng et al., IEEE Transactions on Electron Devices, 2022). No measured shift was compared for Ge.", "limits": "There is no silicon channel, gate metal or fixed charge, and the layer was put at the interface by hand. The potentials have no explicit long-range electrostatics. PET-MAD's energies favour large dipoles more than r²SCAN's do, so it probably exaggerates differences between layers. The slab's free faces can set its gap. The melt's height is fixed by an assumed volume for each oxide, which the added thickness mostly repeats.", "note": "This is one small glass. Its step scatters from glass to glass by 0.6 to 1.2 V, depending on the layer, so only the mean of many is a prediction. A state's shares are as the DFT code divides it among the atoms, and another division would give other shares.", "zero_of_the_shifts": "The blank only adds HfO₂ to HfO₂, which should shift nothing, yet its vacuum step lies 0.26 ± 0.05 V from that of the stack with no layer, for an unknown cause. So the zero of these shifts is unsure by about that much, and those from the blank were mostly more negative than the measured ones.", "threshold_shift_of_all_cells_V": {"mean": 0.237, "standard_error": 0.084, "cells": 124, "mean_from_the_stack_with_no_layer": 0.502}, "r2SCAN": {"vacuum_step_hafnia_less_silica_eV": -1.212, "slab_gap_eV": 4.231, "highest_filled_state_shares": {"O": 0.95, "Si": 0.01, "Hf": 0.04, "Al": 0.01, "Ge": 0.0}, "lowest_empty_state_shares": {"O": 0.6, "Si": 0.09, "Hf": 0.04, "Al": 0.01, "Ge": 0.27}, "threshold_shift_V": -0.381, "largest_force_left_eV_per_angstrom": 0.093, "dopants": {"Al": {"effective_coordination_number": 4.15, "oxygen_bond_angstrom": 1.783, "share_of_its_oxygens_on_Si": 0.35, "share_of_its_oxygens_on_Hf": 0.65}, "Ge": {"effective_coordination_number": 4.16, "oxygen_bond_angstrom": 1.773, "share_of_its_oxygens_on_Si": 0.47, "share_of_its_oxygens_on_Hf": 0.53}}, "Si_O_Si_bridges": 39, "oxygens_on_one_Si": 18, "O_O_bonds": 0}, "structure_from_the_learned_potentials": {"cell_angstrom": [10.5, 10.5, 29.0], "elements": "O O O Si O Si O Si O O O Si Si O Si O Si O O Si O O O Si Si O O O Si Si O Si O Si O Si O Si O Si O O Si O Si O O O O Si O O O O O O O O O O Si O Si O Si O O O O O Si O O O O O Hf O Hf Hf Hf Hf O O O O Hf O O Hf O O Hf O O Hf O O Hf O O O Hf O O O O Hf O Hf Hf O O O Hf O Hf O Hf O Hf O O Hf O O O O O O O O O O Hf Hf O Hf O Hf O O Hf O O O Al O Ge Ge Al O O Ge O O O Al Al O O O O O O Ge", "tags": "0001011001011100000101101101110001101010100110110100101011000011010100011111211122112121222222122211211121212212221112121112222121121121221221121111111111111111111111", "positions_angstrom": [[5.747, 2.725, 7.822], [1.735, 3.892, 5.854], [0.318, 4.396, 8.0], [6.167, 3.189, 9.311], [6.294, 5.914, 7.682], [1.39, 1.025, 13.312], [2.375, 6.057, 8.918], [0.259, 4.372, 6.373], [9.318, 0.576, 5.592], [10.016, 3.395, 12.094], [5.131, 6.697, 5.586], [7.472, 7.849, 13.645], [0.99, 5.245, 9.272], [10.275, 0.709, 12.973], [8.843, 1.992, 6.252], [10.344, 5.91, 5.969], [7.461, 5.685, 8.784], [9.013, 8.357, 6.232], [1.593, 8.544, 7.956], [6.198, 7.446, 10.981], [6.5, 4.325, 5.631], [5.26, 6.279, 11.648], [6.192, 8.045, 14.568], [5.953, 2.95, 6.233], [1.732, 7.535, 9.226], [0.007, 3.109, 17.805], [3.918, 0.04, 8.819], [1.784, 2.215, 12.261], [9.122, 3.397, 16.893], [4.123, 8.911, 9.22], [9.634, 3.344, 5.762], [9.035, 6.769, 6.434], [1.346, 0.962, 8.624], [1.152, 3.762, 12.075], [9.214, 4.833, 16.257], [6.416, 5.857, 6.053], [9.029, 7.611, 16.317], [2.049, 9.017, 6.473], [6.551, 1.935, 10.299], [10.226, 0.905, 8.655], [7.21, 6.599, 10.058], [4.352, 7.884, 7.925], [3.193, 3.701, 6.582], [0.342, 6.762, 9.731], [5.308, 4.663, 11.683], [0.735, 9.336, 5.616], [2.814, 8.393, 10.089], [4.327, 4.175, 12.884], [9.304, 1.963, 7.821], [6.618, 2.244, 11.899], [8.743, 6.346, 8.007], [9.842, 10.011, 7.928], [1.681, 4.751, 13.193], [4.4, 3.028, 5.668], [5.401, 8.627, 10.188], [3.531, 5.275, 7.063], [5.051, 4.072, 10.147], [1.292, 4.254, 10.517], [7.236, 1.981, 5.917], [2.794, 10.474, 6.581], [9.833, 9.723, 6.328], [7.792, 6.409, 5.478], [9.708, 8.602, 15.241], [7.98, 1.529, 12.5], [3.943, 6.858, 6.689], [9.737, 1.005, 10.202], [7.516, 4.09, 9.101], [8.166, 6.454, 14.029], [2.828, 7.73, 5.875], [3.059, 2.506, 7.704], [2.815, 0.906, 7.933], [7.102, 8.149, 12.103], [2.278, 10.217, 13.341], [7.669, 3.188, 17.692], [5.813, 5.456, 19.168], [9.552, 10.032, 16.081], [0.345, 5.595, 23.091], [9.18, 5.79, 19.07], [1.92, 4.11, 17.744], [0.294, 1.752, 19.406], [2.096, 8.26, 21.986], [7.344, 5.596, 23.091], [3.177, 3.008, 14.797], [9.123, 2.312, 15.683], [7.346, 6.848, 21.508], [4.2, 10.183, 18.95], [9.094, 8.259, 21.989], [3.915, 4.451, 18.039], [7.343, 4.124, 21.703], [5.592, 3.008, 21.993], [0.344, 9.375, 21.704], [9.093, 4.448, 23.518], [7.346, 0.344, 23.097], [7.342, 1.598, 21.516], [5.948, 3.205, 15.195], [0.344, 0.343, 23.098], [5.599, 9.697, 23.519], [2.094, 4.446, 23.521], [4.863, 7.334, 15.836], [2.119, 2.858, 19.795], [7.347, 9.377, 21.7], [7.191, 8.052, 18.065], [7.39, 6.609, 19.421], [6.622, 5.888, 16.512], [5.589, 1.64, 23.47], [1.85, 5.63, 19.073], [2.093, 6.888, 23.459], [0.292, 6.904, 19.41], [5.594, 6.891, 23.461], [3.843, 5.596, 23.089], [5.604, 4.225, 16.879], [3.841, 4.123, 21.701], [9.092, 9.695, 23.522], [9.096, 1.638, 23.47], [8.728, 0.767, 14.674], [9.087, 8.228, 19.881], [2.394, 9.226, 18.275], [2.092, 1.636, 23.472], [8.898, 9.221, 18.072], [5.592, 4.45, 23.515], [3.799, 1.63, 19.207], [5.556, 2.537, 19.891], [4.301, 5.377, 15.492], [2.092, 3.006, 21.996], [0.344, 6.848, 21.506], [3.845, 6.848, 21.506], [2.097, 9.694, 23.517], [7.049, 10.407, 18.745], [9.097, 6.889, 23.463], [9.046, 2.726, 19.982], [2.22, 7.998, 19.896], [0.344, 1.596, 21.514], [0.431, 8.446, 18.06], [1.787, 0.361, 19.189], [9.092, 3.008, 21.995], [3.959, 6.324, 19.35], [3.841, 1.597, 21.514], [5.597, 8.26, 21.987], [3.839, 7.523, 17.767], [3.846, 0.343, 23.097], [3.849, 9.376, 21.703], [5.367, 1.771, 17.545], [7.355, 1.82, 19.253], [0.344, 4.123, 21.704], [2.685, 2.122, 17.374], [1.181, 1.493, 14.866], [2.734, 4.778, 14.654], [6.72, 3.871, 12.058], [4.75, 2.768, 14.019], [2.662, 1.341, 15.81], [8.22, 6.111, 15.747], [4.278, 0.923, 15.096], [6.95, 0.545, 15.281], [5.548, 0.538, 16.276], [3.375, 7.836, 14.767], [1.698, 4.904, 16.053], [8.641, 9.014, 14.014], [2.205, 9.062, 14.689], [5.74, 9.173, 18.568], [5.498, 7.957, 19.896], [5.385, 1.684, 12.767], [9.426, 0.541, 18.683], [5.322, 9.387, 16.792], [2.366, 10.048, 16.274], [0.644, 8.32, 14.699], [9.571, 1.768, 11.722]]}, "structure_after_r2SCAN": {"cell_angstrom": [10.5, 10.5, 29.0], "elements": "O O O Si O Si O Si O O O Si Si O Si O Si O O Si O O O Si Si O O O Si Si O Si O Si O Si O Si O Si O O Si O Si O O O O Si O O O O O O O O O O Si O Si O Si O O O O O Si O O O O O Hf O Hf Hf Hf Hf O O O O Hf O O Hf O O Hf O O Hf O O Hf O O O Hf O O O O Hf O Hf Hf O O O Hf O Hf O Hf O Hf O O Hf O O O O O O O O O O Hf Hf O Hf O Hf O O Hf O O O Al O Ge Ge Al O O Ge O O O Al Al O O O O O O Ge", "tags": "0001011001011100000101101101110001101010100110110100101011000011010100011111211122112121222222122211211121212212221112121112222121121121221221121111111111111111111111", "positions_angstrom": [[5.747, 2.725, 7.822], [1.735, 3.892, 5.854], [0.318, 4.396, 8.0], [6.141, 3.224, 9.297], [6.294, 5.914, 7.682], [1.201, 1.037, 13.228], [2.369, 6.052, 8.925], [0.259, 4.372, 6.373], [9.318, 0.576, 5.592], [9.849, 3.418, 12.018], [5.131, 6.697, 5.586], [7.328, 7.905, 13.58], [0.963, 5.265, 9.261], [10.098, 0.71, 12.899], [8.843, 1.992, 6.252], [10.344, 5.91, 5.969], [7.461, 5.685, 8.784], [9.013, 8.357, 6.232], [1.593, 8.544, 7.956], [6.155, 7.462, 10.931], [6.5, 4.325, 5.631], [5.193, 6.319, 11.598], [6.039, 8.105, 14.49], [5.953, 2.95, 6.233], [1.731, 7.538, 9.226], [-0.284, 3.128, 17.692], [3.918, 0.04, 8.819], [1.608, 2.236, 12.199], [8.852, 3.435, 16.767], [4.107, 8.92, 9.203], [9.634, 3.344, 5.762], [9.035, 6.769, 6.434], [1.346, 0.962, 8.624], [0.987, 3.782, 12.039], [8.974, 4.874, 16.151], [6.416, 5.857, 6.053], [8.779, 7.655, 16.218], [2.049, 9.017, 6.473], [6.466, 1.966, 10.285], [10.226, 0.905, 8.655], [7.193, 6.593, 10.056], [4.352, 7.884, 7.925], [3.193, 3.701, 6.582], [0.328, 6.785, 9.704], [5.202, 4.704, 11.621], [0.735, 9.336, 5.616], [2.809, 8.396, 10.085], [4.162, 4.197, 12.75], [9.304, 1.963, 7.821], [6.472, 2.278, 11.885], [8.743, 6.346, 8.007], [9.842, 10.011, 7.928], [1.487, 4.794, 13.144], [4.4, 3.028, 5.668], [5.399, 8.647, 10.129], [3.531, 5.275, 7.063], [5.013, 4.141, 10.066], [1.196, 4.264, 10.494], [7.236, 1.981, 5.917], [2.794, 10.474, 6.581], [9.833, 9.723, 6.328], [7.792, 6.409, 5.478], [9.542, 8.631, 15.186], [7.832, 1.558, 12.47], [3.943, 6.858, 6.689], [9.694, 0.996, 10.182], [7.516, 4.09, 9.101], [7.978, 6.484, 13.926], [2.828, 7.73, 5.875], [3.059, 2.506, 7.704], [2.815, 0.906, 7.933], [7.019, 8.217, 12.038], [2.086, 10.232, 13.244], [7.398, 3.22, 17.551], [5.525, 5.492, 18.952], [9.382, 10.068, 16.002], [0.022, 5.597, 22.946], [8.874, 5.826, 18.925], [1.621, 4.124, 17.663], [-0.025, 1.761, 19.274], [1.773, 8.262, 21.841], [7.021, 5.598, 22.946], [2.965, 3.071, 14.716], [8.901, 2.36, 15.548], [7.023, 6.85, 21.362], [3.903, 10.209, 18.821], [8.772, 8.261, 21.844], [3.604, 4.47, 17.952], [7.02, 4.126, 21.558], [5.269, 3.01, 21.848], [0.021, 9.377, 21.558], [8.77, 4.45, 23.373], [7.023, 0.346, 22.952], [7.02, 1.6, 21.37], [5.721, 3.26, 15.121], [0.022, 0.345, 22.952], [5.276, 9.699, 23.373], [1.772, 4.448, 23.375], [4.665, 7.396, 15.726], [1.797, 2.876, 19.658], [7.024, 9.379, 21.554], [6.872, 8.081, 17.901], [7.087, 6.644, 19.264], [6.38, 5.924, 16.375], [5.266, 1.642, 23.324], [1.535, 5.66, 18.96], [1.77, 6.89, 23.313], [-0.018, 6.934, 19.265], [5.271, 6.893, 23.315], [3.52, 5.598, 22.944], [5.328, 4.286, 16.806], [3.518, 4.125, 21.555], [8.77, 9.697, 23.376], [8.773, 1.64, 23.324], [8.533, 0.784, 14.586], [8.767, 8.256, 19.731], [2.092, 9.257, 18.137], [1.769, 1.638, 23.326], [8.577, 9.262, 17.942], [5.269, 4.452, 23.37], [3.5, 1.646, 19.095], [5.252, 2.57, 19.754], [4.046, 5.424, 15.429], [1.769, 3.008, 21.85], [0.021, 6.85, 21.36], [3.522, 6.85, 21.36], [1.774, 9.696, 23.371], [6.74, 10.417, 18.624], [8.774, 6.891, 23.318], [8.729, 2.745, 19.84], [1.926, 8.016, 19.747], [0.021, 1.598, 21.368], [0.137, 8.484, 17.942], [1.479, 0.38, 19.05], [8.77, 3.01, 21.849], [3.638, 6.35, 19.201], [3.518, 1.599, 21.368], [5.274, 8.262, 21.841], [3.56, 7.559, 17.624], [3.524, 0.345, 22.951], [3.526, 9.378, 21.557], [5.107, 1.799, 17.434], [7.051, 1.838, 19.108], [0.022, 4.125, 21.558], [2.418, 2.147, 17.262], [0.976, 1.529, 14.767], [2.48, 4.833, 14.633], [6.593, 3.901, 12.042], [4.537, 2.829, 13.934], [2.459, 1.377, 15.7], [7.982, 6.146, 15.642], [4.069, 0.978, 14.967], [6.771, 0.556, 15.241], [5.321, 0.578, 16.162], [3.216, 7.868, 14.6], [1.415, 4.956, 15.99], [8.5, 9.052, 13.943], [2.03, 9.079, 14.58], [5.424, 9.198, 18.436], [5.191, 7.971, 19.751], [5.216, 1.724, 12.709], [9.087, 0.596, 18.517], [5.031, 9.429, 16.658], [2.163, 10.076, 16.146], [0.478, 8.318, 14.665], [9.416, 1.786, 11.668]]}, "run_times": ["melt and quench of 2 cells with the learned potential PET-MAD, 64 runs (166 atoms): 2,075 to 5,449 s each on 4 vCPUs (AMD EPYC, Intel Xeon).", "r²SCAN relaxation, 128 runs (166 atoms): 101 to 726 s each on 16 vCPUs (AMD EPYC, Intel Xeon).", "HSE06 single point, 4 runs (166 atoms): 355 to 490 s each on 16 vCPUs (AMD EPYC)."]}